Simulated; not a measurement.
{"formula": "Y6UO12", "space_group": "R-3", "property": "lattice thermal conductivity", "of": {"temperature_K": 600}, "method": {"name": "the phonons' Boltzmann equation with three-phonon, four-phonon and isotope scattering, and wave-like tunnelling between branches, on forces from r²SCAN", "program": "The DFT code, phono3py 4.13 and FourPhonon 1.3, with our own scripts for the force constants", "known_error": "In our test of r²SCAN near 300 K on 7 crystals with such strongly damped phonons, it was typically a factor of 1.4 from the measured value, and mostly too low."}, "notes": ["The crystal is taken as perfectly ordered, and any mixing of its elements on one kind of site, as in a solid solution, would usually lower the conductivity, and greatly if their masses differ widely.", "The conductivity is a mean over directions, for the perfect lattice as it is at 0 K, whether or not that survives to this temperature.", "The force constants were fitted to the forces in 74 randomly displaced supercells, with Born charges found by perturbation theory with r²SCAN.", "The strongest bonds set the cubic forces' share, which says little of a loosely held atom.", "The carriers' medians are weighted by the heat that each mode carries, and that of the free path needn't be the product of the other two. These medians follow whichever modes still carry the heat, so more scattering can raise them.", "Branches are counted from the lowest at each wavevector.", "The phonons' mesh has 375 wavevectors, and a listed mode's share of the heat is that of all its equivalent wavevectors together. The modes nearest Γ also stand for the longer waves that the mesh misses, so their shares, and those of the lowest frequencies, depend on the mesh. The four-phonon rates are sampled at random, so the lifetime and share of a mode that is scattered mostly that way can be far off.", "Tunnelling between branches is in the conductivity, and is left out of the shares of the heat and of the medians.", "An element's sites are numbered in the order in which the structure lists them.", "Wavevectors q are in the reciprocal axes of the conventional cell. After ≡ comes the shortest equivalent one.", "The vibrations are calculated without spin–orbit coupling, which can shift them with such heavy atoms.", "The remaining notes are on the crystal's structure and ground state.", "Where empty 5f levels set the gap, that in r²SCAN can be far narrower than a hybrid functional's, and we haven't tested it against measurement.", "With spin–orbit coupling a gap in r²SCAN is usually too narrow, so it needn't be nearer the real one than the gap without."], "caution": "Some of these results are doubtful; see the notes after them.", "structure": {"cell": {"a": 9.945, "c": 9.373}, "sites": [["Y", "18f", 0.0376, 0.2511, 0.6417], ["U", "3a", 0, 0, 0], ["O", "18f", 0.03, 0.2205, 0.3978], ["O", "18f", 0.0358, 0.1958, 0.887]], "relaxed_in": "r²SCAN", "starting_structure": "a calculated one from the Materials Project"}, "values": {"conductivity_W_per_m_K": 2.7, "conductivity_by_axis_W_per_m_K": {"a": 2.5, "b": 2.5, "c": 3.0}, "isotopically_pure_conductivity_W_per_m_K": 2.7, "conductivity_in_100_nm_grains_W_per_m_K": 2.2, "conductivity_by_axis_within_one_100_nm_grain_W_per_m_K": {"a": 2.1, "b": 2.1, "c": 2.4}, "frequency_below_which_heat_is_carried_in_100_nm_grains_cm-1": {"50%": 67, "90%": 283}, "percent_of_heat_by_the_lowest_three_branches_in_100_nm_grains": 73, "lattice_thermal_diffusivity_mm2_per_s": 0.96, "isochoric_heat_capacity_MJ_per_m3_K": 2.77, "heat_carriers": {"median_free_path_nm": 22, "median_speed_km_per_s": 3.2, "median_lifetime_ps": 6.3, "percent_of_heat_capacity_that_carries_half_the_heat": 0.47}, "frequency_below_which_heat_is_carried_cm-1": {"50%": 60, "90%": 225}, "percent_of_heat_by_frequency_cm-1": {"0 to 50": 41, "50 to 100": 39, "100 to 150": 6, "150 to 200": 2, "200 to 250": 2, "250 to 300": 2, "300 to 350": 1, "350 to 400": 1, "over 400": 5}, "percent_of_heat_by_branch": {"1": 21, "2": 35, "3": 23, "4": 2, "5": 1, "6": 1, "7 to 57": 17}, "modes_that_carry_the_most_heat": [{"branch": 2, "at": "q = (1/5, 0, 0)", "equivalent_wavevectors": 6, "frequency_cm-1": 26, "speed_km_per_s": 3.5, "lifetime_ps": 31, "percent_of_heat": 8.7}, {"branch": 3, "at": "q = (1/5, 0, 0)", "equivalent_wavevectors": 6, "frequency_cm-1": 47, "speed_km_per_s": 5.9, "lifetime_ps": 6.8, "percent_of_heat": 5.5}, {"branch": 3, "at": "q = (0, 1/5, 1/5)", "equivalent_wavevectors": 6, "frequency_cm-1": 66, "speed_km_per_s": 5.9, "lifetime_ps": 7.4, "percent_of_heat": 5.0}, {"branch": 3, "at": "q = (0, 0, 1/5)", "equivalent_wavevectors": 2, "frequency_cm-1": 46, "speed_km_per_s": 6.3, "lifetime_ps": 11, "percent_of_heat": 3.3}, {"branch": 2, "at": "q = (1/5, 0, 1/5)", "equivalent_wavevectors": 6, "frequency_cm-1": 38, "speed_km_per_s": 3.4, "lifetime_ps": 13, "percent_of_heat": 2.9}, {"branch": 1, "at": "q = (1/5, 0, 0)", "equivalent_wavevectors": 6, "frequency_cm-1": 23, "speed_km_per_s": 3.2, "lifetime_ps": 12, "percent_of_heat": 2.8}, {"branch": 3, "at": "q = (1/5, 0, 1/5)", "equivalent_wavevectors": 6, "frequency_cm-1": 61, "speed_km_per_s": 5.5, "lifetime_ps": 4.7, "percent_of_heat": 2.8}, {"branch": 2, "at": "q = (0, 0, 1/5)", "equivalent_wavevectors": 2, "frequency_cm-1": 24, "speed_km_per_s": 3.3, "lifetime_ps": 32, "percent_of_heat": 2.7}], "heat_capacity_weighted_anharmonic_linewidth_percent_of_frequency": 4.6, "cubic_forces_at_classical_thermal_displacements_percent_of_harmonic": 20, "four_phonon_percent_of_heat_carrying_phonons_scattering": 16, "tunnelling_percent_of_conductivity": 26}, "ground_state": {"method": "r²SCAN", "program": "dft", "energy_above_hull_meV_per_atom": 0, "magnetic_order": "none"}, "notes_on_the_results": {"notes": ["The conductivity would be 15% higher without four-phonon scattering, and unchanged in the relaxation-time approximation.", "Our own correction for the longest sound waves, which phono3py's mesh samples poorly, gives 13% of the conductivity.", "The grains' walls are taken to scatter every phonon. The conductivity in grains includes 0.70 W/(m K) of tunnelling, which was calculated again with the walls' scattering added to the modes' widths. The values by axis within one grain include tunnelling.", "Tunnelling isn't calculated again for the mean values without four-phonon scattering and with one isotope of each element, but is held at 0.70 W/(m K).", "By the fitted force constants, the lowest optical mode at Γ is 116 cm⁻¹, with 85% of its kinetic energy on Y and 15% on O; and the lowest mode of the waves that double the cell, at q = (0, 1/2, 1) ≡ (1/2, 1/2, 0), is 65 cm⁻¹, with 73% of its kinetic energy on Y and 27% on O (16% on O2 and 11% on O1). A mode can be low because its atoms are heavy, so these shares needn't show which atom is held most loosely.", "At 600 K its phonons are strongly damped. Heat then also shifts their frequencies, which is left out, and can change the value by a third or more.", "A separate calculation of its harmonic spectrum, by frozen waves, found no imaginary mode at its own wavevectors."]}, "run_times": {"this_property": ["Drawing of randomly displaced supercells: 3 s on 4 vCPUs (AMD EPYC).", "r²SCAN single point, 64 runs: from 9 s (57 atoms, 2×2×2 k-mesh) to 32 s (95 atoms, 2×2×2 k-mesh) on 16 vCPUs (AMD EPYC), summing to 15 min.", "r²SCAN single point, 14 runs (57 atoms, 4 k-points): 19 to 22 s each on 4 vCPUs (AMD EPYC), summing to 4.8 min.", "r²SCAN DFPT permittivity and Born charges with their ground state (19 atoms, 4×4×4 k-mesh, 4×4×4 k-mesh for the field's response in a reduced basis): 1.7 min on 16 vCPUs (AMD EPYC).", "phono3py and FourPhonon, phonon Boltzmann transport with three-phonon scattering and randomly sampled four-phonon processes, after a fit of force constants to given forces (19 atoms, 375 three-phonon q-points): 3.5 min on 16 vCPUs (Intel Xeon).", "Together these used 5.8 vCPU-hours."]}}